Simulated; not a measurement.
{"formula": "Y4PdPt3", "space_group": "Pm", "property": "Bader charges", "method": {"name": "r²SCAN, with Bader's analysis of the density", "program": "our DFT code", "known_error": "In our tests on over 100 crystals, our DFT code's and VASP's mean charges of an element differed by 0.01 e in the median, and by about 0.3 e at most, in perchlorates, where our DFT code's match a calculation with all the electrons."}, "notes": ["Sites are numbered by element in the order of the structure's list, and are given only where an element's atoms differ by 0.05 e or more.", "A Bader charge is not an oxidation state: in a salt it's usually smaller, and in an alloy it also counts how the atoms share the space.", "Our own script averages the atoms' charges, and gives any maximum of the density on a bond between two like atoms of a non-metal or metalloid to those atoms.", "Electrons between the atoms, as in an electride, count as an atom's unless the density has a maximum there.", "The values leave out spin–orbit coupling."], "structure": {"cell": {"a": 5.55, "b": 4.516, "c": 7.055, "beta": 89.92}, "sites": [["Y", "1a", 0, 0, 0], ["Y", "1a", 0.2136, 0, 0.5017], ["Y", "1b", 0.4966, 0.5, 0.8627], ["Y", "1b", 0.7184, 0.5, 0.3706], ["Pd", "1a", 0.5111, 0, 0.1424], ["Pt", "1a", 0.7003, 0, 0.6415], ["Pt", "1b", 0.0103, 0.5, 0.7286], ["Pt", "1b", 0.2083, 0.5, 0.2248]], "relaxed_in": "r²SCAN", "starting_structure": "a calculated one from the Open Quantum Materials Database"}, "values": {"mean_charges_e": {"Y": 1.72, "Pd": -1.43, "Pt": -1.81}, "charges_of_unlike_sites_e": {"Pt1": -1.81, "Pt2": -1.77, "Pt3": -1.86}, "mean_basin_volumes_Å3": {"Y": 15.4, "Pd": 26.8, "Pt": 29.5}}, "ground_state": {"method": "r²SCAN", "program": "our DFT code", "energy_above_hull_meV_per_atom": 0, "magnetic_order": "none"}, "run_times": {"this_property": ["Our DFT code, r²SCAN single point with Bader charges (8 atoms, 480 k-points): 19 s on 16 vCPUs (AMD EPYC)."]}}